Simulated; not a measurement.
{"formula": "Ca2AgBiS4", "space_group": "Fmm2", "property": "electric field gradients and quadrupole couplings", "method": {"name": "r²SCAN", "program": "dft", "known_error": "In our tests on 74 crystals, 83 quadrupole couplings of various elements lay typically 10% from the measured ones, and within 25% four times in five, though small ones can be far off."}, "notes": ["The gradients are for atoms at rest. Vzz is the tensor's principal value of largest size. A coupling is the size of eQVzz/h, for the isotope's tabulated quadrupole moment Q (Stone, IAEA, INDC(NDS)-0833, 2021, and for Bi arXiv:2503.19488). A site's number counts its element's sites in the structure's order. The gradients are calculated with harder PAW data than usual, which can change the gradients at elements other than Bi by about a tenth.", "Spin–orbit coupling is left out, which can move the gradients at and beside Bi. In our tests it moved some heavy elements' by next to nothing, and Bi's in Bi₂Se₃ by over half.", "The remaining notes are on the crystal's structure and ground state.", "The ground state's two gaps alone don't show whether spin–orbit coupling has inverted the bands.", "r²SCAN puts Cu's and Ag's filled d levels too high, so such a compound's gap is typically 0.6 to 1.1 eV too narrow, and can close.", "With spin–orbit coupling a gap in r²SCAN is usually too narrow, unless the bands are inverted, so it needn't be nearer the real one than the gap without."], "caution": "Some of these results are doubtful; see the notes after them.", "values": {"sites": {"Ag": {"Vzz_1e21_V_per_m2": -3.59, "asymmetry": 0.98}, "Ca": {"Vzz_1e21_V_per_m2": 0.66, "asymmetry": 0.04, "isotope": "43Ca", "quadrupole_coupling_size_MHz": 0.655, "highest_NQR_line_MHz": 0.14}, "Bi": {"Vzz_1e21_V_per_m2": -5.63, "asymmetry": 0.58, "Vzz_axis": "along c", "isotope": "209Bi", "quadrupole_coupling_size_MHz": 57.4, "highest_NQR_line_MHz": 9.31}, "S1": {"Vzz_1e21_V_per_m2": 6.99, "asymmetry": 0.03, "isotope": "33S", "quadrupole_coupling_size_MHz": 11.7, "highest_NQR_line_MHz": 5.86}, "S2": {"Vzz_1e21_V_per_m2": 9.33, "asymmetry": 0.7, "isotope": "33S", "quadrupole_coupling_size_MHz": 15.7, "highest_NQR_line_MHz": 8.44}}}, "structure": {"cell": {"a": 8.003, "b": 11.466, "c": 8.03}, "sites": [["Ag", "4a", 0, 0, 0], ["Ca", "8b", 0.25, 0.25, 0.2178], ["Bi", "4a", 0, 0, 0.4846], ["S", "8c", 0, 0.2459, 0.4687], ["S", "8d", 0.2394, 0, 0.7117]], "relaxed_in": "r²SCAN", "starting_structure": "a calculated one from the Alexandria database"}, "ground_state": {"method": "r²SCAN", "program": "dft", "energy_above_hull_meV_per_atom": 13, "magnetic_order": "none"}, "notes_on_the_results": {"notes": ["By Löwdin's projections, Bi's p orbital along the axis of Vzz holds 0.74 electrons, and the two across it 0.73 each on average. These counts move charge from anions to cations, so they compare only between sites with like neighbours, and to about 0.03 electron. In our tests an imbalance of under 0.2 electron followed the gradient poorly.", "Where the asymmetry is near 1, Vzz's sign and axis say little."]}, "run_times": {"this_property": ["r²SCAN single point with electric field gradients (8 atoms, 200 k-points, 800 eV cutoff): 32 s on 4 vCPUs (AMD EPYC).", "r²SCAN single point (8 atoms, 200 k-points): 17 s on 4 vCPUs (AMD EPYC).", "Together these used 3.3 vCPU-minutes."]}}